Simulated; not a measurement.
{"formula": "C8H20Cl4N2Pb", "space_group": "P2_1/c", "property": "point defect", "of": {"defect": "C vacancy", "site": ["C", "4e", 0.3933, 0.5314, 0.0687]}, "method": {"name": "r²SCAN+rVV10 supercell at one k-point, searched from several starting structures in PBEsol, corrected for its size, and set against HSE06's band edges", "program": "VASP 6.6.1, with our DFT code for the band edges and the permittivity, and pydefect 0.10.1 for the correction"}, "notes": ["Only the nearest neighbours are listed, so longer bonds may be left out.", "The remaining notes are on the crystal's structure and ground state.", "Without spin–orbit coupling, the gap in r²SCAN+rVV10 of a halide of Tl or Pb is typically about 10% too narrow.", "With spin–orbit coupling a gap in r²SCAN+rVV10 is usually too narrow, so it needn't be nearer the real one than the gap without."], "caution": "Some of these results are doubtful; see the notes after them.", "structure": {"cell": {"a": 12.918, "b": 7.61, "c": 8.031, "beta": 107.19}, "sites": [["N", "4e", 0.1915, 0.0264, 0.5289], ["H", "4e", 0.1252, 0.5235, 0.059], ["H", "4e", 0.178, 0.0255, 0.3956], ["H", "4e", 0.2014, 0.157, 0.5683], ["H", "4e", 0.2682, 0.7165, 0.0946], ["H", "4e", 0.3298, 0.618, 0.4059], ["H", "4e", 0.3404, 0.1006, 0.8361], ["H", "4e", 0.3945, 0.1088, 0.5394], ["H", "4e", 0.4118, 0.6057, 0.9652], ["H", "4e", 0.481, 0.7075, 0.2789], ["H", "4e", 0.4739, 0.5117, 0.6758], ["Pb", "2a", 0, 0, 0], ["C", "4e", 0.2898, 0.5778, 0.1153], ["C", "4e", 0.3492, 0.5379, 0.307], ["C", "4e", 0.3933, 0.5314, 0.0687], ["C", "4e", 0.4562, 0.57, 0.2614], ["Cl", "4e", 0.0433, 0.6917, 0.2179], ["Cl", "4e", 0.2253, 0.0748, 0.1506]], "relaxed_in": "r²SCAN+rVV10", "starting_structure": "a measured one from the Crystallography Open Database"}, "values": {"stable_charges": null, "transition_levels": null, "formation_energy_with_fermi_level_at_valence_band_top_eV": null, "formation_energy_with_fermi_level_in_mid_gap_eV": null}, "ground_state": {"method": "r²SCAN+rVV10", "program": "our DFT code", "energy_above_hull_meV_per_atom": 116, "magnetic_order": "none"}, "notes_on_the_results": {"notes": ["By its imaginary polar vibration the perfect crystal would distort at 0 K, and these numbers are for the undistorted form.", "Charges from +2 to −2 were calculated, in a supercell of 140 atoms whose images lie 11.1 Å apart. There, at one mean-value k-point, away from Γ, VASP relaxed 16 defect structures with PBEsol, and then, with r²SCAN+rVV10, the best at each charge that the defect held. A relaxation stops, often at its first step in the second functional, once it is predicted to gain under 4 meV more in the first or 8 meV in the second, and that gain is counted. One that runs out of steps may have up to 50 meV left. The size correction (after Kumagai and Oba) uses a static permittivity taken as 4.4 to 8.5 by axis. In our DFT code's perturbation theory with r²SCAN a polar vibration is imaginary, at 24i cm⁻¹, so the crystal has no static permittivity of its own, and that vibration is taken as real and very soft. Of three sites it is on the one that is lowest at a charge of 0, by 1.94 and 2.11 eV in PBEsol. Its other charges were started only there, and on another site its levels may differ. Of the four sites that C has, only three were calculated.", "The band edges are HSE06's, by our DFT code, 3.9 eV apart. Aligned by the mean electrostatic potential, HSE06's valence-band top lies 0.28 eV below r²SCAN+rVV10's, and its conduction-band bottom 0.18 eV above r²SCAN+rVV10's, whose gap is 3.44 eV with the supercell's settings. These values leave out spin–orbit coupling, which narrows the ground state's gap by 0.84 eV. Unless it is said below, a deep level stays put while those edges move, so its depth changes by that edge's shift.", "The defect's levels aren't settled, since at a charge of +2 a run didn't finish or didn't settle, and at a charge of −2 the whole cell rearranged. Started from the same rearrangement, the perfect supercell gains nothing that matters in PBEsol, so the rearrangement is the defect's own, and reaches too far for this cell.", "The study goes on without counting those runs of the defect, so none of the numbers below is settled. That leaves no calculated state at a charge of +2, though one there may be stable. It may lie far lower, so any formation energy below may be far too high, and any charge beyond those that were calculated is a guess. The states that are counted give no level in the gap.", "At a charge of 0, one H atom nearby moves 1.7 Å, into the empty site, and then has 1 C at 1.09 Å, while 2 other H atoms move 0.9 to 1.5 Å, and 4 atoms have between them formed 2 C–H bonds of 1.09 Å.", "Formation energy, not settled: −1.08 eV with the Fermi level in mid-gap (−1.08 eV at the valence-band top and −1.08 eV at the conduction-band bottom), with a chemical potential, counted from the element at 0 K, of 0.00 eV for C, in equilibrium with elemental C and solid CH₄ from the Materials Project. By these energies the crystal can't form from Cl₂, H₂ and N₂ at 1000 K and 1 bar (−1.20 eV for Cl, −0.71 eV for H and −1.03 eV for N), so, of the growths that its competing phases allow, the one that needs the least of those gases is taken, whether or not it is the best. Where the energy is below zero, the defect would form until it had moved the Fermi level. These energies put the crystal 116 meV per atom above its competing phases of other formulas, so it is taken as level with them, which narrows the chemical potentials' range or fixes them.", "At a charge of +2, 0 and −2 at least one starting structure didn't settle, or rearranged the whole cell, and is left out."], "on_the_method": {"known_error": "This sort of defect wasn't checked systematically, but donors' levels deeper than 0.1 eV were 0.4 eV from measured ones on average, and anion vacancies' 0.6 eV; formation energies were 0.5 eV off for Schottky and Frenkel pairs, nearly all in halides, and a like calculation of neutral oxygen vacancies was 0.8 eV off."}}, "run_times": {"this_property": ["Our DFT code, r²SCAN single point, 2 runs (70 atoms): 8 s (12 k-points) and 20 s (60 k-points) on 16 vCPUs (AMD EPYC).", "Our DFT code, r²SCAN single point with band energies, 2 runs (70 atoms, 12 k-points): 11 s (bands at 10 k-points) and 22 s (bands at 44 k-points) on 16 vCPUs (AMD EPYC).", "Our DFT code, HSE06 single point with band energies (70 atoms, 12 k-points, bands at 1 k-point): 2.5 min on 32 vCPUs (AMD EPYC).", "Our DFT code, r²SCAN single point with band energies (70 atoms, 24 k-points, bands at 4 k-points): 26 s on 16 vCPUs (Intel Xeon).", "Our DFT code, r²SCAN DFPT Γ-point phonons, permittivity and Born charges with their ground state (70 atoms, 12 k-points, further k-points of its own for the field's response): 2.1 min on 16 vCPUs (AMD EPYC).", "pydefect, finite-size charge corrections, 13 runs: 2 to 4 s each on 4 vCPUs, summing to 39 s.", "Its runs, timed or not, include those on the perfect crystal, and any on an element, but not those behind its hull of competing phases."]}}